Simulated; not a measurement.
{"material": "amorphous SiO₂/largely crystalline HfO₂ with an oxide layer of 75% Li and 25% Ca", "family": "dipole layers between amorphous silica and largely crystalline hafnia", "design": {"dopant": "Li", "codopant": "Ca", "share": 25}, "added_cations_1e14_per_cm2": {"Ca": 1.81, "Li": 5.44}, "method": "Learned potentials made this structure. NEP89 quenched the two films, and PET-MAD relaxed them, and then, with every mass set to 25 u, melted the middle of the stack at 5000 K, held it at 3200 K for 4.5 ps, cooled it to 1400 K in 9 ps and then to 100 K, and relaxed it. r²SCAN at 500 eV (PAW, Γ point, dipole correction) then relaxed it for up to 12 steps, towards 0.12 eV/Å. Atoms tagged 0 stayed where the potentials put them, and those tagged 2 moved as one body. The undoped stacks' and crystalline oxides' values were calculated beforehand in the DFT code, with the same PAW files. A threshold shift is the vacuum step of a blank, which is the same stack with a layer of HfO₂, less this stack's.", "check_against_measurements": "This method missed its check: for six elements, differences between mean shifts were 0.32 V off, where 0.25 was allowed and predicting no change gives 0.44. That supports a large change's direction, and not its size. The other quantities are unchecked. No measured shift was compared for Ca. No measured shift was compared for Li.", "limits": "There is no silicon channel, gate metal or fixed charge, and the layer was put at the interface by hand. The potentials have no explicit long-range electrostatics. PET-MAD's energies favour large dipoles more than r²SCAN's do, so it probably exaggerates differences between layers. The slab's free faces can set its gap. The melt's height is fixed by an assumed volume for each oxide, which the added thickness mostly repeats.", "note": "This is one small glass. Its step scatters from glass to glass by 0.6 to 1.2 V, depending on the layer, so only the mean of many is a prediction. A state's shares are as the DFT code divides it among the atoms, and another division would give other shares.", "zero_of_the_shifts": "The blank only adds HfO₂ to HfO₂, which should shift nothing, yet its vacuum step lies 0.26 ± 0.05 V from that of the stack with no layer, for an unknown cause. So the zero of these shifts is unsure by about that much, and those from the blank were mostly more negative than the measured ones.", "threshold_shift_of_all_cells_V": {"mean": -0.872, "standard_error": 0.086, "cells": 127, "mean_from_the_stack_with_no_layer": -0.613}, "r2SCAN": {"vacuum_step_hafnia_less_silica_eV": -0.717, "slab_gap_eV": 3.41, "highest_filled_state_shares": {"O": 0.93, "Si": 0.0, "Hf": 0.06, "Li": 0.01, "Ca": 0.0}, "lowest_empty_state_shares": {"O": 0.4, "Si": 0.0, "Hf": 0.59, "Li": 0.01, "Ca": 0.0}, "threshold_shift_V": -0.622, "largest_force_left_eV_per_angstrom": 0.093, "dopants": {"Ca": {"effective_coordination_number": 4.35, "oxygen_bond_angstrom": 2.314, "share_of_its_oxygens_on_Si": 0.78, "share_of_its_oxygens_on_Hf": 0.56}, "Li": {"effective_coordination_number": 2.72, "oxygen_bond_angstrom": 1.893, "share_of_its_oxygens_on_Si": 0.53, "share_of_its_oxygens_on_Hf": 0.68}}, "Si_O_Si_bridges": 39, "oxygens_on_one_Si": 18, "O_O_bonds": 0}, "structure_from_the_learned_potentials": {"cell_angstrom": [10.5, 10.5, 28.0], "elements": "O Si O O O O Si O O O Si O O O Si O O Si O Si O Si O O O Si O Si Si O Si Si O O O O Si O O O O O Si O O O O O Si Si Si Si O O O O O O O O Si O O Si Si Si O O Si O Si O Hf O O O Hf Hf Hf O O O Hf Hf O O O Hf Hf O O Hf O O O O Hf O O Hf Hf Hf O O O O O O Hf O Hf O O O O O Hf O Hf Hf O Hf O Hf O O O O O O Hf O Hf O O O O O Hf Hf O O O O Li Li Ca O Ca Li O O Li O O Li Li", "tags": "1010111101100101101110101000101111011100001000010010101001000001011011002222222111221221121211111221122211222111212121212121212122112212121112111111111111111", "positions_angstrom": [[4.307, 3.764, 11.793], [9.276, 6.598, 8.839], [2.826, 0.346, 11.117], [2.996, 5.014, 5.122], [5.107, 1.548, 12.705], [6.874, 10.003, 13.685], [8.183, 6.545, 11.85], [9.417, 10.009, 12.979], [1.563, 6.036, 6.852], [9.308, 7.557, 12.44], [1.644, 1.055, 10.097], [9.256, 2.443, 7.406], [2.486, 1.594, 8.846], [8.099, 1.805, 13.315], [8.118, 1.306, 7.295], [7.771, 0.306, 11.179], [4.052, 6.387, 11.933], [5.619, 5.34, 8.393], [9.598, 5.515, 15.305], [4.143, 10.128, 10.435], [6.278, 3.801, 13.52], [3.418, 9.474, 7.376], [1.844, 4.869, 15.189], [8.483, 7.932, 8.32], [5.324, 3.819, 17.173], [4.455, 5.193, 5.824], [5.246, 6.572, 5.462], [1.819, 4.564, 6.189], [3.645, 0.719, 15.606], [4.248, 5.209, 7.482], [0.326, 4.386, 15.381], [1.084, 3.958, 10.233], [8.487, 6.318, 10.25], [6.727, 2.754, 10.962], [0.328, 7.123, 8.785], [4.663, 8.871, 11.304], [7.987, 0.284, 12.832], [2.521, 4.82, 10.256], [0.644, 3.569, 8.693], [4.739, 2.2, 7.539], [10.146, 8.079, 6.411], [4.772, 8.794, 6.8], [9.563, 8.541, 13.719], [6.522, 4.073, 7.873], [7.016, 1.912, 6.261], [3.622, 9.763, 8.978], [6.17, 6.789, 7.92], [5.337, 0.655, 10.182], [5.922, 2.996, 6.782], [5.887, 7.631, 6.547], [6.805, 1.262, 10.236], [8.675, 8.676, 6.895], [0.382, 0.183, 9.898], [8.685, 10.321, 6.943], [10.354, 3.333, 14.249], [0.257, 4.085, 6.086], [2.465, 3.141, 6.71], [8.38, 8.305, 14.822], [2.119, 8.528, 7.229], [7.323, 1.287, 8.71], [10.026, 3.853, 7.539], [3.101, 0.407, 6.643], [5.366, 3.873, 5.522], [5.109, 7.629, 12.227], [0.922, 7.451, 7.292], [5.686, 2.957, 12.283], [6.664, 7.183, 11.988], [9.201, 5.213, 7.94], [3.947, 5.098, 10.931], [5.212, 5.302, 9.931], [3.167, 1.871, 7.39], [7.318, 8.254, 6.057], [9.675, 2.45, 21.349], [8.32, 9.454, 22.81], [3.069, 5.95, 22.819], [8.32, 5.949, 22.811], [9.688, 5.948, 21.342], [7.018, 4.197, 22.448], [9.688, 9.451, 21.34], [7.521, 1.074, 17.96], [7.218, 8.764, 17.202], [4.553, 7.826, 16.643], [1.773, 7.699, 22.449], [7.025, 7.7, 22.44], [9.5, 2.939, 19.038], [8.261, 0.714, 20.859], [5.87, 2.452, 22.877], [6.202, 8.73, 15.242], [3.683, 7.905, 18.427], [3.012, 4.192, 20.868], [8.009, 3.158, 15.921], [1.765, 0.702, 22.456], [0.128, 3.702, 16.881], [10.19, 5.874, 19.195], [2.01, 6.937, 18.002], [4.727, 6.297, 18.944], [0.421, 7.71, 18.801], [0.618, 2.45, 22.879], [5.54, 4.197, 21.064], [8.524, 6.834, 16.366], [9.105, 2.18, 17.22], [4.436, 5.95, 21.347], [0.292, 4.197, 21.066], [5.88, 5.955, 22.869], [5.069, 10.464, 15.478], [9.492, 9.362, 19.192], [3.024, 7.702, 20.865], [5.539, 0.704, 21.064], [4.423, 2.451, 21.356], [7.588, 5.776, 17.764], [7.626, 9.859, 18.781], [4.361, 5.368, 15.494], [5.881, 9.448, 22.87], [2.444, 10.175, 15.338], [5.55, 7.701, 21.053], [1.445, 2.482, 10.947], [7.018, 0.703, 22.448], [3.591, 1.48, 17.03], [4.435, 9.452, 21.348], [8.357, 3.631, 14.036], [3.061, 2.453, 22.837], [0.744, 9.629, 16.263], [8.262, 4.191, 20.86], [3.52, 3.701, 16.235], [0.628, 5.953, 22.873], [1.76, 9.502, 18.072], [3.069, 9.453, 22.821], [10.096, 0.647, 16.428], [0.292, 0.704, 21.065], [3.01, 0.714, 20.87], [0.954, 3.928, 18.824], [0.478, 8.492, 14.498], [1.767, 4.197, 22.455], [8.312, 2.452, 22.828], [10.421, 4.636, 10.996], [0.302, 7.7, 21.056], [4.368, 9.637, 19.196], [8.275, 7.702, 20.855], [3.0, 0.89, 18.859], [5.639, 5.76, 17.185], [2.572, 4.262, 17.809], [0.628, 9.447, 22.872], [4.382, 2.182, 19.339], [8.246, 5.126, 12.58], [9.595, 9.888, 10.754], [5.966, 1.091, 14.239], [2.953, 6.958, 15.026], [1.445, 2.071, 19.019], [2.884, 2.066, 12.673], [5.718, 5.495, 14.21], [3.43, 2.13, 14.78], [4.891, 7.904, 13.814], [8.389, 4.648, 19.045], [6.674, 6.635, 15.506], [10.105, 7.981, 17.014], [8.687, 4.214, 10.901], [5.744, 2.286, 18.121]]}, "structure_after_r2SCAN": {"cell_angstrom": [10.5, 10.5, 28.0], "elements": "O Si O O O O Si O O O Si O O O Si O O Si O Si O Si O O O Si O Si Si O Si Si O O O O Si O O O O O Si O O O O O Si Si Si Si O O O O O O O O Si O O Si Si Si O O Si O Si O Hf O O O Hf Hf Hf O O O Hf Hf O O O Hf Hf O O Hf O O O O Hf O O Hf Hf Hf O O O O O O Hf O Hf O O O O O Hf O Hf Hf O Hf O Hf O O O O O O Hf O Hf O O O O O Hf Hf O O O O Li Li Ca O Ca Li O O Li O O Li Li", "tags": "1010111101100101101110101000101111011100001000010010101001000001011011002222222111221221121211111221122211222111212121212121212122112212121112111111111111111", "positions_angstrom": [[4.284, 3.787, 11.784], [9.276, 6.598, 8.839], [2.826, 0.382, 11.113], [2.996, 5.014, 5.122], [5.105, 1.587, 12.695], [6.862, 10.071, 13.711], [8.179, 6.607, 11.838], [9.406, 10.079, 13.001], [1.563, 6.036, 6.852], [9.301, 7.649, 12.388], [1.639, 1.097, 10.11], [9.256, 2.443, 7.406], [2.486, 1.594, 8.846], [8.081, 1.875, 13.305], [8.118, 1.306, 7.295], [7.762, 0.346, 11.194], [4.066, 6.416, 11.906], [5.619, 5.34, 8.393], [9.585, 5.544, 15.33], [4.136, 10.157, 10.432], [6.268, 3.874, 13.481], [3.418, 9.474, 7.376], [1.822, 4.898, 15.172], [8.483, 7.932, 8.32], [5.289, 3.869, 17.176], [4.455, 5.193, 5.824], [5.246, 6.572, 5.462], [1.819, 4.564, 6.189], [3.612, 0.774, 15.6], [4.248, 5.209, 7.482], [0.307, 4.41, 15.37], [1.098, 4.0, 10.22], [8.478, 6.327, 10.242], [6.71, 2.789, 10.94], [0.328, 7.123, 8.785], [4.647, 8.906, 11.307], [7.968, 0.348, 12.85], [2.533, 4.862, 10.217], [0.644, 3.569, 8.693], [4.739, 2.2, 7.539], [10.146, 8.079, 6.411], [4.772, 8.794, 6.8], [9.548, 8.59, 13.708], [6.522, 4.073, 7.873], [7.016, 1.912, 6.261], [3.622, 9.763, 8.978], [6.17, 6.789, 7.92], [5.335, 0.673, 10.165], [5.922, 2.996, 6.782], [5.887, 7.631, 6.547], [6.8, 1.288, 10.238], [8.675, 8.676, 6.895], [0.362, 0.239, 9.95], [8.685, 10.321, 6.943], [10.33, 3.377, 14.219], [0.257, 4.085, 6.086], [2.465, 3.141, 6.71], [8.363, 8.323, 14.792], [2.119, 8.528, 7.229], [7.323, 1.287, 8.71], [10.026, 3.853, 7.539], [3.101, 0.407, 6.643], [5.366, 3.873, 5.522], [5.107, 7.665, 12.224], [0.922, 7.451, 7.292], [5.68, 2.996, 12.268], [6.661, 7.244, 11.951], [9.201, 5.213, 7.94], [3.951, 5.122, 10.92], [5.225, 5.303, 9.929], [3.167, 1.871, 7.39], [7.318, 8.254, 6.057], [9.582, 2.522, 21.333], [8.227, 9.526, 22.794], [2.976, 6.022, 22.804], [8.226, 6.022, 22.795], [9.594, 6.021, 21.327], [6.925, 4.269, 22.433], [9.594, 9.523, 21.325], [7.501, 1.113, 17.962], [7.196, 8.817, 17.188], [4.535, 7.903, 16.618], [1.68, 7.772, 22.434], [6.931, 7.772, 22.425], [9.436, 3.01, 19.017], [8.168, 0.786, 20.844], [5.777, 2.524, 22.862], [6.177, 8.778, 15.256], [3.644, 7.977, 18.382], [2.918, 4.264, 20.853], [7.98, 3.2, 15.92], [1.672, 0.774, 22.441], [0.125, 3.699, 16.855], [10.158, 5.946, 19.165], [1.964, 7.033, 17.926], [4.674, 6.376, 18.921], [0.387, 7.777, 18.79], [0.524, 2.522, 22.863], [5.447, 4.27, 21.049], [8.499, 6.878, 16.368], [9.079, 2.217, 17.216], [4.342, 6.022, 21.331], [0.198, 4.27, 21.05], [5.786, 6.027, 22.853], [5.036, 10.517, 15.485], [9.425, 9.423, 19.173], [2.93, 7.774, 20.849], [5.446, 0.776, 21.049], [4.33, 2.524, 21.34], [7.555, 5.835, 17.765], [7.562, 9.905, 18.79], [4.318, 5.429, 15.512], [5.787, 9.521, 22.855], [2.408, 10.238, 15.315], [5.457, 7.774, 21.037], [1.464, 2.535, 10.943], [6.925, 0.775, 22.432], [3.518, 1.529, 17.022], [4.341, 9.524, 21.333], [8.336, 3.693, 14.052], [2.968, 2.525, 22.822], [0.712, 9.679, 16.246], [8.169, 4.263, 20.845], [3.481, 3.755, 16.251], [0.535, 6.026, 22.858], [1.714, 9.585, 18.056], [2.976, 9.525, 22.805], [10.065, 0.688, 16.403], [0.198, 0.776, 21.05], [2.917, 0.786, 20.854], [0.908, 3.993, 18.826], [0.463, 8.516, 14.48], [1.673, 4.269, 22.44], [8.218, 2.524, 22.813], [10.443, 4.708, 10.963], [0.209, 7.773, 21.04], [4.312, 9.699, 19.182], [8.182, 7.774, 20.84], [2.922, 0.946, 18.852], [5.608, 5.806, 17.184], [2.526, 4.334, 17.808], [0.534, 9.52, 22.856], [4.303, 2.24, 19.324], [8.266, 5.206, 12.595], [9.61, 9.945, 10.876], [5.931, 1.143, 14.261], [2.89, 7.006, 15.033], [1.376, 2.137, 19.025], [2.877, 2.089, 12.686], [5.672, 5.553, 14.229], [3.444, 2.186, 14.769], [4.891, 7.923, 13.807], [8.343, 4.676, 19.026], [6.651, 6.679, 15.509], [10.064, 8.048, 17.008], [8.711, 4.279, 10.921], [5.702, 2.346, 18.144]]}, "run_times": ["melt and quench of 2 cells with the learned potential PET-MAD, 64 runs (157 atoms): 1,968 to 5,883 s each on 4 vCPUs (AMD EPYC, Intel Xeon).", "r²SCAN relaxation, 127 runs (157 atoms): 94 to 970 s each on 16 vCPUs (AMD EPYC, Intel Xeon).", "HSE06 single point, 4 runs (157 atoms): 369 to 795 s each on 16 vCPUs (AMD EPYC, Intel Xeon)."]}